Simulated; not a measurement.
{"formula": "La5Rh2Pt2", "space_group": "Cmce", "property": "orbital make-up of the electronic states", "method": {"name": "r²SCAN, with Löwdin's projections of the states", "program": "our DFT code", "known_error": "In our tests on 61 crystals, our DFT code and VASP agreed within 0.05 eV on a centre and 1 point on a share nine times in ten, but another choice of orbitals often changes a share by 10 to 60% of itself, and typically moves a centre by 0.1 eV, or by 0.3 for an early metal's d and 0.7 for a metal's p."}, "notes": ["Our DFT code projects the states on free atoms' orbitals, made orthogonal by Löwdin's method, and our own script averages over energy, so counts and shares are approximate.", "A shell's centre is the mean energy of the middle 80% of its filled states, over all its element's atoms, and its marks are the means around their 10% and 90% points. Its count includes its share of the bonds, so a formally empty shell has one too.", "Energies are from the Fermi level, and states are counted down to −12 eV, or −17 for La 5d. A shell may have gaps between its marks, so its centre is a mean and needn't be a level. Weight in a distant band can pull a mark far out, and the centre too.", "Densities of states are of both spins, and are converged to about 5%, except beside narrow peaks and in dips. Those at the Fermi level are averaged over about 0.1 eV, so beside a steep edge they take in its tail.", "The rest of the states lies in shells that aren't named, such as most elements' outer s, or in no orbital, as between the atoms. Most metals' empty p shells aren't projected on, so their neighbours' counts and shares take in part of that weight.", "The d shell of La is wide enough to take in part of the neighbours' states, so its weight in the filled states and at the Fermi level can be too high.", "The f shell of La is empty in the free atom, so its count is mixed in from other states, and its weight in the filled states and at the Fermi level depends much on the projection.", "These states are calculated without spin–orbit coupling, which would split Pt 5d."], "values": {"filled_shells": {"La 5d": {"electrons_per_atom": 2.1, "centre_eV": -2.42, "lower_mark_eV": -4.1, "upper_mark_eV": -0.4}, "La 4f": {"electrons_per_atom": 0.2, "centre_eV": -2.19, "lower_mark_eV": -3.7, "upper_mark_eV": -0.4}, "Rh 4d": {"electrons_per_atom": 8.4, "centre_eV": -2.41, "lower_mark_eV": -3.2, "upper_mark_eV": -1.6}, "Pt 5d": {"electrons_per_atom": 8.9, "centre_eV": -3.49, "lower_mark_eV": -4.0, "upper_mark_eV": -2.7}}, "states_at_the_fermi_level_per_eV_per_atom": 0.51, "mean_states_per_eV_per_atom_in_ranges_from_the_fermi_level": {"−1.5 to 0 eV": 0.51, "−0.3 to 0 eV": 0.46, "0 to 0.3 eV": 0.69, "0 to 1.5 eV": 1.11}, "shares_at_the_fermi_level_percent": {"La 5d": 65, "La 4f": 7, "Rh 4d": 6, "Pt 5d": 4, "the rest": 18}, "states_at_the_fermi_level_per_eV_per_atom_of_its_element": {"La 5d": 0.6, "La 4f": 0.066, "Rh 4d": 0.13, "Pt 5d": 0.09}}, "structure": {"cell": {"a": 15.124, "b": 7.884, "c": 7.812}, "sites": [["La", "4a", 0, 0, 0], ["La", "16g", 0.1359, 0.1734, 0.3343], ["Rh", "8f", 0, 0.1324, 0.6294], ["Pt", "8d", 0.2034, 0, 0]], "relaxed_in": "r²SCAN", "starting_structure": "a calculated one from the Alexandria database"}, "ground_state": {"method": "r²SCAN", "program": "our DFT code", "energy_above_hull_meV_per_atom": 32, "magnetic_order": "none"}, "notes_on_the_results": {"notes": ["Within 1.5 eV of the Fermi level the density of states, per eV and atom and averaged over about 0.1 eV, is highest (1.44) at the upper end of that range. Within 1.5 eV of the Fermi level it is lowest (0.27) at the lower end of that range."]}, "run_times": {"this_property": ["Our DFT code, r²SCAN single point with density of states (18 atoms, 5×5×5 k-mesh, 900-point k-mesh for the density of states): 2.5 min on 16 vCPUs (Intel Xeon)."]}}